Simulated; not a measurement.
{"formula": "MgGa2SnN4", "space_group": "I-42m", "property": "lattice thermal conductivity", "of": {"temperature_K": 300}, "method": {"name": "the phonons' Boltzmann equation with three-phonon, four-phonon and isotope scattering, and wave-like tunnelling between branches, on forces from r²SCAN", "program": "The DFT code, phono3py 4.13 and FourPhonon 1.3, with our own scripts for the force constants", "known_error": "In our test of r²SCAN near 300 K on 44 crystals that are bonded in three dimensions, it lay typically 13% above single crystals' measured values and 50% above polycrystals', and one in ten was off by a factor of 2."}, "notes": ["The crystal is taken as perfectly ordered, and any mixing of its elements on one kind of site, as in a solid solution, would usually lower the conductivity, and greatly if their masses differ widely.", "The conductivity is a mean over directions, for the perfect lattice as it is at 0 K, whether or not that survives to this temperature.", "The force constants were fitted to the forces in 140 randomly displaced supercells, with Born charges found by perturbation theory with r²SCAN.", "The strongest bonds set the cubic forces' share, which says little of a loosely held atom.", "The carriers' medians are weighted by the heat that each mode carries, and that of the free path needn't be the product of the other two. These medians follow whichever modes still carry the heat, so more scattering can raise them.", "Branches are counted from the lowest at each wavevector.", "The phonons' mesh has 1,210 wavevectors, and a listed mode's share of the heat is that of all its equivalent wavevectors together. The modes nearest Γ also stand for the longer waves that the mesh misses, so their shares, and those of the lowest frequencies, depend on the mesh.", "The grains' walls are taken to scatter every phonon. The values by axis within one grain have the bulk crystal's tunnelling.", "Wavevectors q are in the reciprocal axes of the conventional cell.", "The values leave out spin–orbit coupling.", "The remaining notes are on the crystal's structure and ground state.", "The gap in r²SCAN is typically 20 to 30% too narrow, by our tests."], "values": {"conductivity_W_per_m_K": 68, "conductivity_by_axis_W_per_m_K": {"a": 68, "b": 68, "c": 70}, "isotopically_pure_conductivity_W_per_m_K": 76, "conductivity_in_100_nm_grains_W_per_m_K": 20, "conductivity_by_axis_within_one_100_nm_grain_W_per_m_K": {"a": 21, "b": 21, "c": 19}, "frequency_below_which_heat_is_carried_in_100_nm_grains_cm-1": {"50%": 114, "90%": 224}, "percent_of_heat_by_the_lowest_three_branches_in_100_nm_grains": 68, "lattice_thermal_diffusivity_mm2_per_s": 29, "isochoric_heat_capacity_MJ_per_m3_K": 2.37, "heat_carriers": {"median_free_path_nm": 320, "median_speed_km_per_s": 4.1, "median_lifetime_ps": 70, "percent_of_heat_capacity_that_carries_half_the_heat": 1.0}, "frequency_below_which_heat_is_carried_cm-1": {"50%": 79, "90%": 159}, "percent_of_heat_by_frequency_cm-1": {"0 to 40": 14, "40 to 60": 18, "60 to 80": 19, "80 to 100": 15, "100 to 120": 14, "120 to 140": 5, "140 to 160": 4, "160 to 180": 4, "180 to 200": 2, "over 200": 5}, "percent_of_heat_by_branch": {"1": 31, "2": 31, "3": 26, "4": 3, "5": 4, "6": 1, "7 to 24": 5}, "modes_that_carry_the_most_heat": [{"branch": 3, "at": "q = (1/11, 0, 1/5)", "equivalent_wavevectors": 8, "frequency_cm-1": 69, "speed_km_per_s": 6.9, "lifetime_ps": 150, "percent_of_heat": 4.5}, {"branch": 3, "at": "q = (1/11, 0, 0)", "equivalent_wavevectors": 4, "frequency_cm-1": 41, "speed_km_per_s": 6.2, "lifetime_ps": 300, "percent_of_heat": 4.1}, {"branch": 2, "at": "q = (1/11, 0, 0)", "equivalent_wavevectors": 4, "frequency_cm-1": 30, "speed_km_per_s": 4.4, "lifetime_ps": 560, "percent_of_heat": 3.9}, {"branch": 1, "at": "q = (1/11, 0, 0)", "equivalent_wavevectors": 4, "frequency_cm-1": 29, "speed_km_per_s": 4.5, "lifetime_ps": 500, "percent_of_heat": 3.5}, {"branch": 2, "at": "q = (1/11, 0, 1/5)", "equivalent_wavevectors": 8, "frequency_cm-1": 47, "speed_km_per_s": 4.7, "lifetime_ps": 170, "percent_of_heat": 2.4}, {"branch": 3, "at": "q = (0, 0, 1/5)", "equivalent_wavevectors": 2, "frequency_cm-1": 47, "speed_km_per_s": 6.5, "lifetime_ps": 280, "percent_of_heat": 2.4}, {"branch": 3, "at": "q = (1/11, 1/11, 0)", "equivalent_wavevectors": 4, "frequency_cm-1": 66, "speed_km_per_s": 6.9, "lifetime_ps": 140, "percent_of_heat": 1.9}, {"branch": 1, "at": "q = (0, 0, 1/5)", "equivalent_wavevectors": 2, "frequency_cm-1": 31, "speed_km_per_s": 4.3, "lifetime_ps": 510, "percent_of_heat": 1.9}], "heat_capacity_weighted_anharmonic_linewidth_percent_of_frequency": 0.41, "cubic_forces_at_classical_thermal_displacements_percent_of_harmonic": 14, "four_phonon_percent_of_heat_carrying_phonons_scattering": 2, "tunnelling_percent_of_conductivity": 0}, "structure": {"cell": {"a": 4.642, "c": 9.333}, "sites": [["Mg", "2a", 0, 0, 0], ["Ga", "4d", 0, 0.5, 0.25], ["Sn", "2b", 0, 0, 0.5], ["N", "8i", 0.2499, 0.2499, 0.1336]], "relaxed_in": "r²SCAN", "starting_structure": "a calculated one from the Alexandria database"}, "ground_state": {"method": "r²SCAN", "program": "dft", "energy_above_hull_meV_per_atom": 44, "magnetic_order": "none"}, "notes_on_the_results": {"notes": ["The conductivity would be 3% higher without four-phonon scattering, and unchanged in the relaxation-time approximation.", "Our own correction for the longest sound waves, which phono3py's mesh samples poorly, gives 14% of the conductivity.", "By the fitted force constants, the lowest optical mode at Γ is 177 cm⁻¹, moving the atoms mostly perpendicular to c, with 46% of its kinetic energy on Sn and 46% on Ga; and the lowest mode of the waves that double the cell, at q = (1/2, 1/2, 0), is 108 cm⁻¹, with 67% of its kinetic energy on Sn and 22% on Ga.", "A separate calculation of its harmonic spectrum, by frozen waves, found no imaginary mode at its own wavevectors."]}, "run_times": {"this_property": ["Drawing of randomly displaced supercells: 1 s on 4 vCPUs (Intel Xeon).", "r²SCAN single point, 134 runs: from 8 s (24 atoms, 18 k-points) to 27 s (40 atoms, 12 k-points) on 4 vCPUs (AMD EPYC), summing to 35 min.", "r²SCAN single point, 10 runs: from 8 s (24 atoms, 48 k-points) to 21 s (40 atoms, 36 k-points) on 16 vCPUs (AMD EPYC), summing to 2.1 min.", "r²SCAN DFPT permittivity and Born charges with their ground state (8 atoms, 128 k-points, further k-points of its own for the field's response): 26 s on 4 vCPUs (AMD EPYC).", "phono3py and FourPhonon, phonon Boltzmann transport with three-phonon scattering and randomly sampled four-phonon processes, after a fit of force constants to given forces (8 atoms, 1,210 three-phonon q-points): 3.3 min on 16 vCPUs (Intel Xeon).", "Together these used 3.8 vCPU-hours."]}}